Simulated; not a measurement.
{"material": "amorphous Ba₀.₇Sr₀.₃O₁ on 4H-SiC", "family": "amorphous insulators on GaN and silicon carbide", "design": {"channel": "4H-SiC", "host": "Ba", "guest": "Sr", "share": 0.3, "nitrogen": 0}, "what": "one cell of amorphous Ba₀.₇Sr₀.₃O₁", "formula": "Ba32Sr14O46", "method": "Quenched from the melt with the learned potential PET-MAD, which also gave the vibrations, and relaxed with its cell in r²SCAN (our DFT code). The gap with vibrations is from one snapshot, so its difference from the gap at rest is noisy. A gap is at Γ. It passes over one filled level for every 20 anions, and up to as many empty ones that are spread over fewer than ten atoms. Our DFT code is version 0.2.0, and VASP is version 6.6.1, in our patched build r10. PET-MAD gives forces in two ways, as the gradient of its energy and by a quicker direct prediction, which needn't agree with it. This cell was quenched with the gradient, and the glasses in the method's own check against measurements with the direct forces. The optical permittivity is from r²SCAN in VASP.", "check_against_measurements": {"summary": "Barriers for holes were compared with 18 photoemission values from three groups, mostly of simple oxides on GaN. A change of insulator within one group's values was 0.63 eV off, against 1.03 eV for predicting no change, but among the metal oxides alone it was hardly better than predicting no change. Barriers for electrons failed the same check (1.6 eV off, no better than no change), and oxynitrides, the interface's own dipole and the other properties are unchecked.", "properties": {"barrier for holes": {"bar": "missed, with an error in a change of 0.63 eV, where 0.5 was allowed and predicting no change gives 1.03", "least_change_taken_as_resolved": "0.65 eV"}}, "failed": {"barrier for electrons": "an error in a change of 1.63 eV, against a bar of 0.50 and 1.60 for predicting no change"}}, "known_limit": "Against 12 measured cases on GaN and SiC, ten of this method's conduction edges were within about 0.8 eV, as often high as low. MgO's was about 3 eV too low, and that of an oxide of Al and Ti 1.5 eV too high. So a change in the barrier for electrons between insulators was no better than predicting none.", "caveats": ["By our own rule, a cell is partly crystallised if its cations' strongest Bragg peak is over half a perfect crystal's. Glassy ones have 0.15 to 0.4 of it, and some lie between.", "The hybrid's gaps of these glasses can miss those of real films by about 2 eV either way. Silica's is 9.9 eV against a measured 8.9 (Afanas'ev and Stesmans, 2000), and MgO's barriers on GaN are 2.3 eV for holes and 0.1 for electrons, against a measured 1.2 and 2.8 (Supardan and colleagues, 2019)."], "quench_ps": 13.8, "partly_crystallised": false, "density_g_cm3": 5.287, "optical_permittivity_zz": 3.847, "gap_ev": {"r2scan": 2.632, "hse06": 3.489, "dielectric_dependent_pbe0": 4.289, "dielectric_dependent_pbe0_with_vibrations": 4.109}, "cations": {"Ba": {"anions_around": 4.969, "median_bond_angstrom": 2.683}, "Sr": {"anions_around": 5.0, "median_bond_angstrom": 2.498}}, "largest_force_left_ev_angstrom": 0.102, "structure_from_learned_potential": {"lattice_angstrom": [[12.896, 0.0, 0.0], [0.0, 12.896, 0.0], [0.0, 0.0, 12.896]], "sites_fractional": [["Ba", 0.5858, 0.4362, 0.8076], ["Sr", 0.8291, 0.3547, 0.7323], ["Ba", 0.3634, 0.0276, 0.123], ["Ba", 0.0221, 0.339, 0.9432], ["Sr", 0.7983, 0.6239, 0.7271], ["Ba", 0.3777, 0.6181, 0.6919], ["Ba", 0.1028, 0.349, 0.6733], ["Ba", 0.0866, 0.5323, 0.1963], ["O", 0.9054, 0.4687, 0.8608], ["Ba", 0.2936, 0.8495, 0.633], ["O", 0.9496, 0.2275, 0.7976], ["O", 0.6886, 0.2665, 0.8203], ["Ba", 0.4691, 0.3225, 0.5618], ["Sr", 0.6195, 0.4928, 0.078], ["O", 0.6868, 0.4926, 0.639], ["O", 0.0761, 0.126, 0.3217], ["O", 0.1036, 0.5131, 0.3867], ["Ba", 0.9769, 0.858, 0.9989], ["O", 0.4216, 0.8289, 0.7842], ["Sr", 0.4541, 0.0135, 0.8172], ["Ba", 0.8995, 0.058, 0.236], ["O", 0.2846, 0.9931, 0.4718], ["Ba", 0.0163, 0.8223, 0.7033], ["O", 0.8332, 0.2551, 0.3263], ["O", 0.6067, 0.6879, 0.1339], ["Sr", 0.7981, 0.1549, 0.4806], ["Sr", 0.2644, 0.1124, 0.6312], ["O", 0.9999, 0.8772, 0.2216], ["Ba", 0.6382, 0.9056, 0.2204], ["Ba", 0.431, 0.8505, 0.4117], ["O", 0.1757, 0.9428, 0.0306], ["Ba", 0.3036, 0.5183, 0.9973], ["O", 0.9686, 0.6164, 0.6538], ["Ba", 0.0265, 0.3108, 0.3987], ["O", 0.9486, 0.9813, 0.8333], ["O", 0.626, 0.7927, 0.381], ["Ba", 0.8211, 0.1248, 0.9052], ["Ba", 0.6248, 0.1918, 0.3011], ["O", 0.4103, 0.4348, 0.7125], ["Ba", 0.3439, 0.2911, 0.8439], ["O", 0.9083, 0.2954, 0.5651], ["O", 0.1874, 0.2106, 0.768], ["O", 0.1744, 0.9684, 0.7226], ["Sr", 0.8379, 0.3336, 0.163], ["O", 0.2037, 0.7116, 0.7362], ["O", 0.7212, 0.7675, 0.6319], ["O", 0.9095, 0.1659, 0.0707], ["O", 0.3727, 0.3461, 0.3939], ["O", 0.6646, 0.5871, 0.9066], ["O", 0.3943, 0.6649, 0.5005], ["Ba", 0.7632, 0.412, 0.4723], ["Ba", 0.0965, 0.9455, 0.3988], ["O", 0.3911, 0.692, 0.0014], ["Ba", 0.0692, 0.5955, 0.8249], ["O", 0.298, 0.1912, 0.2065], ["O", 0.1758, 0.4345, 0.8721], ["Sr", 0.7765, 0.8858, 0.4924], ["Sr", 0.6301, 0.6582, 0.5198], ["Sr", 0.2909, 0.5192, 0.4001], ["O", 0.368, 0.8443, 0.2355], ["O", 0.8002, 0.5201, 0.1573], ["Ba", 0.2636, 0.8037, 0.9058], ["Sr", 0.6336, 0.1451, 0.6895], ["Sr", 0.2663, 0.1729, 0.3874], ["O", 0.7434, 0.018, 0.3485], ["O", 0.3032, 0.5343, 0.2092], ["O", 0.1619, 0.2336, 0.5319], ["O", 0.7869, 0.035, 0.6268], ["O", 0.6434, 0.243, 0.5152], ["O", 0.5553, 0.0663, 0.1655], ["O", 0.7841, 0.6016, 0.4265], ["Ba", 0.7578, 0.8976, 0.7727], ["Ba", 0.9779, 0.0984, 0.6608], ["O", 0.441, 0.1554, 0.688], ["Sr", 0.7433, 0.6619, 0.2622], ["O", 0.4638, 0.4048, 0.9955], ["Ba", 0.1262, 0.0687, 0.8797], ["O", 0.9695, 0.8657, 0.5185], ["Ba", 0.8464, 0.6023, 0.986], ["Ba", 0.1716, 0.8057, 0.1661], ["Ba", 0.5715, 0.194, 0.0016], ["Ba", 0.9725, 0.6477, 0.4736], ["O", 0.637, 0.317, 0.1542], ["O", 0.8828, 0.751, 0.8574], ["O", 0.6311, 0.0253, 0.8541], ["O", 0.392, 0.119, 0.9524], ["Ba", 0.4055, 0.3459, 0.1999], ["Sr", 0.4278, 0.6815, 0.1818], ["O", 0.0392, 0.3596, 0.1544], ["Ba", 0.1155, 0.1801, 0.1435], ["Ba", 0.5635, 0.7471, 0.9385], ["O", 0.0967, 0.693, 0.0174]]}, "structure_after_r2scan": {"lattice_angstrom": [[11.415, -0.004, -0.603], [-0.004, 12.875, -0.753], [-0.603, -0.753, 13.662]], "sites_fractional": [["Ba", 0.5596, 0.4257, 0.8035], ["Sr", 0.8642, 0.3401, 0.7373], ["Ba", 0.3974, 0.0087, 0.1108], ["Ba", 0.9645, 0.364, 0.9953], ["Sr", 0.7631, 0.5991, 0.7348], ["Ba", 0.4031, 0.6289, 0.6976], ["Ba", 0.1542, 0.3438, 0.6263], ["Ba", 0.0706, 0.5454, 0.2241], ["O", 0.8802, 0.4899, 0.8658], ["Ba", 0.2302, 0.8256, 0.6031], ["O", 0.9692, 0.2254, 0.8388], ["O", 0.6807, 0.2581, 0.7771], ["Ba", 0.454, 0.3635, 0.5302], ["Sr", 0.6279, 0.5186, 0.0602], ["O", 0.6035, 0.5021, 0.6342], ["O", 0.0955, 0.0974, 0.2813], ["O", 0.1308, 0.5034, 0.4068], ["Ba", 0.9075, 0.9051, 0.9643], ["O", 0.4378, 0.8028, 0.8052], ["Sr", 0.4377, 0.9974, 0.8199], ["Ba", 0.8677, 0.1053, 0.2051], ["O", 0.2509, 0.9582, 0.4705], ["Ba", 0.9627, 0.8055, 0.7145], ["O", 0.8332, 0.2496, 0.3396], ["O", 0.634, 0.7019, 0.1357], ["Sr", 0.8104, 0.1324, 0.4647], ["Sr", 0.2894, 0.0902, 0.6134], ["O", 0.9879, 0.7419, 0.2365], ["Ba", 0.6588, 0.9077, 0.2452], ["Ba", 0.4668, 0.8856, 0.4697], ["O", 0.1304, 0.9762, 0.0346], ["Ba", 0.3006, 0.5854, 0.0179], ["O", 0.9268, 0.4983, 0.6485], ["Ba", 0.0761, 0.2985, 0.3752], ["O", 0.9451, 0.9781, 0.8218], ["O", 0.63, 0.7695, 0.3727], ["Ba", 0.7916, 0.13, 0.8811], ["Ba", 0.5744, 0.224, 0.304], ["O", 0.3363, 0.44, 0.7331], ["Ba", 0.3022, 0.3199, 0.8805], ["O", 0.9344, 0.2468, 0.5801], ["O", 0.1954, 0.2056, 0.7265], ["O", 0.2142, 0.9666, 0.7424], ["Sr", 0.8173, 0.3682, 0.2105], ["O", 0.1643, 0.6977, 0.7248], ["O", 0.7594, 0.7307, 0.6093], ["O", 0.8183, 0.2169, 0.0618], ["O", 0.469, 0.4638, 0.3877], ["O", 0.6247, 0.593, 0.8991], ["O", 0.4111, 0.7055, 0.5238], ["Ba", 0.7838, 0.3936, 0.5], ["Ba", 0.0462, 0.9043, 0.3671], ["O", 0.3688, 0.7974, 0.0572], ["Ba", 0.0782, 0.5519, 0.8124], ["O", 0.3536, 0.194, 0.2247], ["O", 0.1575, 0.4421, 0.9574], ["Sr", 0.7966, 0.8547, 0.4906], ["Sr", 0.6186, 0.6211, 0.4794], ["Sr", 0.3157, 0.5853, 0.3946], ["O", 0.4314, 0.9321, 0.2853], ["O", 0.8429, 0.5209, 0.1295], ["Ba", 0.2334, 0.8243, 0.8823], ["Sr", 0.6234, 0.1376, 0.6363], ["Sr", 0.2932, 0.0884, 0.3587], ["O", 0.8315, 0.9734, 0.357], ["O", 0.3018, 0.6059, 0.2121], ["O", 0.2698, 0.2304, 0.4974], ["O", 0.7725, 0.0116, 0.6012], ["O", 0.6242, 0.2311, 0.4942], ["O", 0.6234, 0.0794, 0.1721], ["O", 0.8063, 0.5462, 0.3955], ["Ba", 0.6628, 0.874, 0.7272], ["Ba", 0.9895, 0.0865, 0.6734], ["O", 0.4791, 0.0105, 0.6502], ["Sr", 0.7932, 0.661, 0.2614], ["O", 0.4422, 0.4363, 0.0072], ["Ba", 0.1461, 0.0922, 0.8798], ["O", 0.0063, 0.8205, 0.5267], ["Ba", 0.8648, 0.6409, 0.9907], ["Ba", 0.1534, 0.8162, 0.1286], ["Ba", 0.5851, 0.2032, 0.0374], ["Ba", 0.9871, 0.6087, 0.5133], ["O", 0.6067, 0.3546, 0.1744], ["O", 0.8133, 0.7648, 0.8451], ["O", 0.6421, 0.9776, 0.8962], ["O", 0.3686, 0.122, 0.9546], ["Ba", 0.3986, 0.4021, 0.1983], ["Sr", 0.4564, 0.7406, 0.2181], ["O", 0.0449, 0.3409, 0.1981], ["Ba", 0.1516, 0.1756, 0.1347], ["Ba", 0.5789, 0.7804, 0.9566], ["O", 0.0804, 0.7142, 0.9687]]}, "run_times": ["r²SCAN and HSE06 on the channel's crystal in our DFT code (8 atoms): 8 s on 16 vCPUs (Intel Xeon).", "melt and quench of the insulator on the channel with PET-MAD, 10 runs (266 atoms): 1,106 to 1,861 s each on 16 vCPUs (AMD EPYC).", "r²SCAN relaxation of the stack in our DFT code, 10 runs (362 atoms): 361 to 1,003 s each on 16 vCPUs (Intel Xeon).", "melt, quench and vibrations of the glass with PET-MAD, on its energy's gradient, 6 runs (92 atoms): 1,599 to 2,182 s each on 4 vCPUs (Intel Xeon).", "r²SCAN relaxation of the glass in our DFT code, 6 runs (92 atoms): 486 to 1,267 s each on 16 vCPUs (AMD EPYC, Intel Xeon).", "levels of the glass in our DFT code, once with HSE06 and twice with dielectric-dependent PBE0, 6 runs (92 atoms): 263 to 602 s each on 16 vCPUs (AMD EPYC, Intel Xeon)."]}